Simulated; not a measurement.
{"formula": "Li2IrSi3", "space_group": "P6_3/mmc", "property": "electron–phonon coupling and superconductivity", "method": {"name": "Harmonic phonons and their coupling to the electrons by linear response in r²SCAN, without spin–orbit coupling, and then the isotropic Eliashberg equations, with an assumed μ* of 0.13, the conventional value (arXiv:cond-mat/9604124), which we take at the phonons' root mean square energy", "program": "dft", "known_error": "In our tests on 39 superconductors it gave 0.3 to 5.5 times the measured transition temperature, and typically 1.3 times, on 20 its λ was typically 1.5 times the value inferred from experiment, and a few metals that hardly superconduct, or don't, got transitions of up to 12 K."}, "notes": ["The mesh of phonons stands for a supercell 15 Å wide. The electrons' smearing of 0.4 eV, with which the phonons were calculated, can hide a weak charge-density wave. For the sums over the Fermi surface, the phonons and their coupling were interpolated onto a much denser mesh.", "Spin–orbit coupling is left out, which may matter with Ir.", "Our own script gets the gap at 0 K, which is Δ and not 2Δ, from the isotropic transition by Mitrović's fit, the coherence length from that gap, and the penetration depth from λ and the plasma energy, as means over directions for a crystal without defects."], "values": {"electron_phonon_coupling_lambda": 0.53, "lambda_by_the_element_that_moves": {"Li": 0.1, "Ir": 0.13, "Si": 0.3}, "three_lowest_branches_share_of_lambda_percent": 17, "most_strongly_coupled_share_of_the_zone_that_gives_half_of_lambda_percent": 45, "superconducting_temperature_K": 2.3, "superconducting_temperature_at_other_mu_star_K": {"0.10": 3.7, "0.16": 1.2}, "superconducting_temperature_anisotropic_K": 2.5, "superconducting_temperature_by_mcmillans_formula_K": 2.6, "superconducting_temperature_by_allen_and_dynes_formula_K": 2.7, "superconducting_gap_meV": 0.35, "gap_spread_percent": 52, "london_penetration_depth_nm": 58, "coherence_length_nm": 250, "sommerfeld_coefficient_with_phonon_enhancement_mJ_per_K2_per_mol_of_formula_units": 5.3, "states_of_both_spins_at_fermi_level_per_eV_per_atom": 0.25, "plasma_energy_eV": 4.2, "root_mean_square_fermi_speed_1e6_m_per_s": 0.63, "coupling_weighted_logarithmic_mean_phonon_energy_meV": 24, "coupling_weighted_root_mean_square_phonon_energy_meV": 30, "lambda_times_mean_square_phonon_energy_meV2": 490, "phonon_energy_below_which_half_of_lambda_lies_meV": 26, "highest_phonon_energy_meV": 69}, "measured": ["Measured on Li2IrSi3 (trigonal, P31c): Sommerfeld coefficient 0.883 mJ/(K²·mol of atoms) (specific heat).", "Measured: electron–phonon coupling constant 0.52 (polycrystal, by McMillan's formula, McMillan formula from Tc = 3.7 K and calorimetric Debye temperature).", "Measured on Li2IrSi3 (phase not stated): superconducting temperature 3.8 K."], "structure": {"cell": {"a": 4.983, "c": 7.87}, "sites": [["Li", "4f", "1/3", "2/3", 0.0582], ["Ir", "2a", 0, 0, 0], ["Si", "6h", 0.829, 0.658, 0.25]], "relaxed_in": "r²SCAN", "starting_structure": "a calculated one from the Open Quantum Materials Database"}, "ground_state": {"method": "r²SCAN", "program": "dft", "energy_above_hull_meV_per_atom": 0, "magnetic_order": "none"}, "notes_on_the_results": {"notes": ["The anisotropic transition temperature is from equations that let the gap vary over the Fermi surface, and follow the density of states away from the Fermi level. At a quarter of that temperature, the middle 90% of the states at the Fermi level have gaps of 0.24 to 0.44 meV, a spread of 52% of their mean.", "With an eighth of the points on the mesh for the Fermi surface, λ comes out 5% lower, and the transition 0.5 K lower. That is usually mostly the coarser mesh's own error, and no error bar. The full mesh's density of states is within 3% of the converged one. The phonons' own mesh wasn't refined. At q = (0.5, 0, 0) and q = (0.5, 0, 0.5) in the reciprocal axes of the cell that is given, where a distortion would double the primitive cell, the phonons are merely interpolated, so an instability there could be missed."]}, "run_times": {"this_property": ["r²SCAN single point, 2 runs (12 atoms): 5 s (75 k-points) and 10 s (700 k-points) on 4 vCPUs (Intel Xeon).", "r²SCAN relaxation (12 atoms, 320 k-points, 3 steps): 15 s on 4 vCPUs (Intel Xeon Platinum 8375C).", "r²SCAN DFPT electron–phonon coupling with its ground state, Boltzmann resistivity and Eliashberg equations (12 atoms, 144 k-points, 18-point q-mesh, 3,888-point fine k- and q-mesh): 23 min on 60 vCPUs (AMD EPYC).", "Together these used 23 vCPU-hours."]}}